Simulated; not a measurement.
{"material": "amorphous Ta₀.₇La₀.₃O₂.₂ on GaN", "family": "amorphous insulators on GaN and silicon carbide", "design": {"channel": "GaN", "host": "Ta", "guest": "La", "share": 0.3, "nitrogen": 0}, "what": "one periodic stack of amorphous Ta₀.₇La₀.₃O₂.₂ and GaN(0001), with two interfaces", "formula": "Ga120La9Ta21H18N120O75", "method": "Quenched from the melt with the learned potential PET-MAD, and partly relaxed in r²SCAN with the channel's inner planes held. The barriers use this stack's line-up, HSE06 edges for the channel, and dielectric-dependent PBE0 edges for the vibrating glass. The channel is two mirrored halves, whose backs are capped with hydrogen and face each other across a gap.", "check_against_measurements": {"summary": "Barriers for holes were compared with 18 photoemission values from three groups, mostly of simple oxides on GaN. A change of insulator within one group's values was 0.63 eV off, against 1.03 eV for predicting no change, but among the metal oxides alone it was hardly better than predicting no change. Barriers for electrons failed the same check (1.6 eV off, no better than no change), and oxynitrides, the interface's own dipole and the other properties are unchecked.", "properties": {"barrier for holes": {"bar": "missed, with an error in a change of 0.63 eV, where 0.5 was allowed and predicting no change gives 1.03", "least_change_taken_as_resolved": "0.65 eV"}}, "failed": {"barrier for electrons": "an error in a change of 1.63 eV, against a bar of 0.50 and 1.60 for predicting no change"}}, "known_limit": "Against 12 measured cases on GaN and SiC, ten of this method's conduction edges were within about 0.8 eV, as often high as low. MgO's was about 3 eV too low, and that of an oxide of Al and Ti 1.5 eV too high. So a change in the barrier for electrons between insulators was no better than predicting none.", "caveats": ["By our own rule, a cell is partly crystallised if its cations' strongest Bragg peak is over half a perfect crystal's. Glassy ones have 0.15 to 0.4 of it, and some lie between.", "The hybrid's gaps of these glasses can miss those of real films by about 2 eV either way. Silica's is 9.9 eV against a measured 8.9 (Afanas'ev and Stesmans, 2000), and MgO's barriers on GaN are 2.3 eV for holes and 0.1 for electrons, against a measured 1.2 and 2.8 (Supardan and colleagues, 2019)."], "against_photoemission": "This very pair wasn't compared. In the check's Ta₂O₅ on GaN, the insulator's conduction edge over the channel's valence edge is 0.78 eV above one group's measured value, and the barrier for holes is 0.44 eV above one group's measured value. This design may miss by another amount.", "quench_ps": 13.8, "partly_crystallised": false, "strongest_bragg_peak_of_the_cations": 0.263, "barriers_ev": {"electrons": 1.908, "holes": 0.665}, "r2scan_gap_at_one_k_point_ev": 2.422, "largest_force_left_ev_angstrom": 0.411, "structure_from_learned_potential": {"lattice_angstrom": [[9.567, 5.524, 0.0], [-9.567, 5.524, 0.0], [0.0, 0.0, 45.327]], "sites_fractional": [["Ga", 0.9979, 0.4998, 0.6167], ["Ga", 0.1666, 0.8287, 0.6187], ["Ga", 0.9965, 0.996, 0.617], ["Ga", 0.1622, 0.3257, 0.6182], ["Ga", 0.3272, 0.6575, 0.6185], ["Ga", 0.3257, 0.1605, 0.6202], ["Ga", 0.4933, 0.4947, 0.6209], ["Ga", 0.6682, 0.8342, 0.619], ["Ga", 0.496, 0.9972, 0.6188], ["Ga", 0.6656, 0.3348, 0.6183], ["Ga", 0.8339, 0.6681, 0.6175], ["Ga", 0.8317, 0.1655, 0.6211], ["N", 0.1662, 0.6636, 0.6035], ["N", 0.3315, 0.9981, 0.6053], ["N", 0.1638, 0.1616, 0.6038], ["N", 0.3298, 0.4939, 0.6045], ["N", 0.4962, 0.8282, 0.6061], ["N", 0.4944, 0.3289, 0.6062], ["N", 0.6615, 0.663, 0.6062], ["N", 0.8317, 0.0011, 0.6044], ["N", 0.6649, 0.1659, 0.6058], ["N", 0.8305, 0.4996, 0.6036], ["N", 0.0018, 0.8315, 0.6042], ["N", 0.9962, 0.3301, 0.6056], ["Ga", 0.167, 0.6666, 0.5611], ["Ga", 0.3331, 0.0001, 0.5619], ["Ga", 0.1669, 0.1662, 0.5613], ["Ga", 0.3331, 0.4992, 0.5617], ["Ga", 0.4993, 0.8324, 0.5621], ["Ga", 0.4988, 0.3327, 0.5624], ["Ga", 0.6653, 0.6658, 0.5622], ["Ga", 0.8332, 0.0008, 0.5616], ["Ga", 0.667, 0.1668, 0.5622], ["Ga", 0.8329, 0.4999, 0.561], ["Ga", 0.0008, 0.8332, 0.5613], ["Ga", 0.9993, 0.3323, 0.5619], ["N", 0.0, 0.5, 0.5476], ["N", 0.1667, 0.8333, 0.5476], ["N", 0.0, 0.0, 0.5476], ["N", 0.1667, 0.3333, 0.5476], ["N", 0.3333, 0.6667, 0.5476], ["N", 0.3333, 0.1667, 0.5476], ["N", 0.5, 0.5, 0.5476], ["N", 0.6667, 0.8333, 0.5476], ["N", 0.5, 0.0, 0.5476], ["N", 0.6667, 0.3333, 0.5476], ["N", 0.8333, 0.6667, 0.5476], ["N", 0.8333, 0.1667, 0.5476], ["Ga", 0.0, 0.5, 0.5044], ["Ga", 0.1667, 0.8333, 0.5044], ["Ga", 0.0, 0.0, 0.5044], ["Ga", 0.1667, 0.3333, 0.5044], ["Ga", 0.3333, 0.6667, 0.5044], ["Ga", 0.3333, 0.1667, 0.5044], ["Ga", 0.5, 0.5, 0.5044], ["Ga", 0.6667, 0.8333, 0.5044], ["Ga", 0.5, 0.0, 0.5044], ["Ga", 0.6667, 0.3333, 0.5044], ["Ga", 0.8333, 0.6667, 0.5044], ["Ga", 0.8333, 0.1667, 0.5044], ["N", 0.1667, 0.6667, 0.4903], ["N", 0.3333, 1.0, 0.4903], ["N", 0.1667, 0.1667, 0.4903], ["N", 0.3333, 0.5, 0.4903], ["N", 0.5, 0.8333, 0.4903], ["N", 0.5, 0.3333, 0.4903], ["N", 0.6667, 0.6667, 0.4903], ["N", 0.8333, 1.0, 0.4903], ["N", 0.6667, 0.1667, 0.4903], ["N", 0.8333, 0.5, 0.4903], ["N", 0.0, 0.8333, 0.4903], ["N", 1.0, 0.3333, 0.4903], ["Ga", 0.1667, 0.6667, 0.4471], ["Ga", 0.3333, 1.0, 0.4471], ["Ga", 0.1667, 0.1667, 0.4471], ["Ga", 0.3333, 0.5, 0.4471], ["Ga", 0.5, 0.8333, 0.4471], ["Ga", 0.5, 0.3333, 0.4471], ["Ga", 0.6667, 0.6667, 0.4471], ["Ga", 0.8333, 1.0, 0.4471], ["Ga", 0.6667, 0.1667, 0.4471], ["Ga", 0.8333, 0.5, 0.4471], ["Ga", 0.0, 0.8333, 0.4471], ["Ga", 1.0, 0.3333, 0.4471], ["N", 0.0, 0.5, 0.433], ["N", 0.1667, 0.8333, 0.433], ["N", 0.0, 0.0, 0.433], ["N", 0.1667, 0.3333, 0.433], ["N", 0.3333, 0.6667, 0.433], ["N", 0.3333, 0.1667, 0.433], ["N", 0.5, 0.5, 0.433], ["N", 0.6667, 0.8333, 0.433], ["N", 0.5, 0.0, 0.433], ["N", 0.6667, 0.3333, 0.433], ["N", 0.8333, 0.6667, 0.433], ["N", 0.8333, 0.1667, 0.433], ["Ga", 0.0, 0.5, 0.3898], ["Ga", 0.1667, 0.8333, 0.3898], ["Ga", 0.0, 0.0, 0.3898], ["Ga", 0.1667, 0.3333, 0.3898], ["Ga", 0.3333, 0.6667, 0.3898], ["Ga", 0.3333, 0.1667, 0.3898], ["Ga", 0.5, 0.5, 0.3898], ["Ga", 0.6667, 0.8333, 0.3898], ["Ga", 0.5, 0.0, 0.3898], ["Ga", 0.6667, 0.3333, 0.3898], ["Ga", 0.8333, 0.6667, 0.3898], ["Ga", 0.8333, 0.1667, 0.3898], ["N", 0.1667, 0.6667, 0.3757], ["N", 0.3333, 1.0, 0.3757], ["N", 0.1667, 0.1667, 0.3757], ["N", 0.3333, 0.5, 0.3757], ["N", 0.5, 0.8333, 0.3757], ["N", 0.5, 0.3333, 0.3757], ["N", 0.6667, 0.6667, 0.3757], ["N", 0.8333, 1.0, 0.3757], ["N", 0.6667, 0.1667, 0.3757], ["N", 0.8333, 0.5, 0.3757], ["N", 0.0, 0.8333, 0.3757], ["N", 1.0, 0.3333, 0.3757], ["H", 0.3333, 1.0, 0.3532], ["H", 0.1667, 0.1667, 0.3532], ["H", 0.3333, 0.5, 0.3532], ["H", 0.5, 0.8333, 0.3532], ["H", 0.6667, 0.6667, 0.3532], ["H", 0.6667, 0.1667, 0.3532], ["H", 0.8333, 0.5, 0.3532], ["H", 0.0, 0.8333, 0.3532], ["H", 1.0, 0.3333, 0.3532], ["Ga", 0.9955, 0.5062, 0.9967], ["Ga", 0.1581, 0.8317, 0.999], ["Ga", 0.9929, 0.9965, 0.9999], ["Ga", 0.1634, 0.3317, 0.0069], ["Ga", 0.3291, 0.662, 0.9974], ["Ga", 0.3331, 0.1665, 0.002], ["Ga", 0.5001, 0.4986, 0.0021], ["Ga", 0.6596, 0.8286, 0.9982], ["Ga", 0.4955, 0.9998, 0.9987], ["Ga", 0.669, 0.3342, 0.0014], ["Ga", 0.8271, 0.6669, 0.0032], ["Ga", 0.8242, 0.161, 0.9995], ["N", 0.1657, 0.6663, 0.0125], ["N", 0.3281, 0.9964, 0.0134], ["N", 0.1629, 0.1641, 0.0144], ["N", 0.3304, 0.4982, 0.0147], ["N", 0.4933, 0.8311, 0.0122], ["N", 0.501, 0.3326, 0.0149], ["N", 0.6605, 0.6675, 0.0156], ["N", 0.8249, 0.9954, 0.0137], ["N", 0.662, 0.163, 0.0146], ["N", 0.8333, 0.501, 0.015], ["N", 0.9958, 0.8353, 0.0153], ["N", 0.9949, 0.334, 0.0115], ["Ga", 0.1669, 0.6667, 0.0562], ["Ga", 0.3328, 0.9984, 0.0569], ["Ga", 0.166, 0.1647, 0.0582], ["Ga", 0.3345, 0.5019, 0.0582], ["Ga", 0.4994, 0.8332, 0.0562], ["Ga", 0.5009, 0.3335, 0.0579], ["Ga", 0.6664, 0.6679, 0.058], ["Ga", 0.8316, 0.9986, 0.0569], ["Ga", 0.6656, 0.1655, 0.0574], ["Ga", 0.8339, 0.5001, 0.0576], ["Ga", 0.0002, 0.834, 0.0577], ["Ga", 0.9973, 0.3339, 0.0572], ["N", 0.0, 0.5, 0.0714], ["N", 0.1667, 0.8333, 0.0714], ["N", 0.0, 0.0, 0.0714], ["N", 0.1667, 0.3333, 0.0714], ["N", 0.3333, 0.6667, 0.0714], ["N", 0.3333, 0.1667, 0.0714], ["N", 0.5, 0.5, 0.0714], ["N", 0.6667, 0.8333, 0.0714], ["N", 0.5, 0.0, 0.0714], ["N", 0.6667, 0.3333, 0.0714], ["N", 0.8333, 0.6667, 0.0714], ["N", 0.8333, 0.1667, 0.0714], ["Ga", 0.0, 0.5, 0.1146], ["Ga", 0.1667, 0.8333, 0.1146], ["Ga", 0.0, 0.0, 0.1146], ["Ga", 0.1667, 0.3333, 0.1146], ["Ga", 0.3333, 0.6667, 0.1146], ["Ga", 0.3333, 0.1667, 0.1146], ["Ga", 0.5, 0.5, 0.1146], ["Ga", 0.6667, 0.8333, 0.1146], ["Ga", 0.5, 0.0, 0.1146], ["Ga", 0.6667, 0.3333, 0.1146], ["Ga", 0.8333, 0.6667, 0.1146], ["Ga", 0.8333, 0.1667, 0.1146], ["N", 0.1667, 0.6667, 0.1287], ["N", 0.3333, 1.0, 0.1287], ["N", 0.1667, 0.1667, 0.1287], ["N", 0.3333, 0.5, 0.1287], ["N", 0.5, 0.8333, 0.1287], ["N", 0.5, 0.3333, 0.1287], ["N", 0.6667, 0.6667, 0.1287], ["N", 0.8333, 1.0, 0.1287], ["N", 0.6667, 0.1667, 0.1287], ["N", 0.8333, 0.5, 0.1287], ["N", 0.0, 0.8333, 0.1287], ["N", 1.0, 0.3333, 0.1287], ["Ga", 0.1667, 0.6667, 0.1719], ["Ga", 0.3333, 1.0, 0.1719], ["Ga", 0.1667, 0.1667, 0.1719], ["Ga", 0.3333, 0.5, 0.1719], ["Ga", 0.5, 0.8333, 0.1719], ["Ga", 0.5, 0.3333, 0.1719], ["Ga", 0.6667, 0.6667, 0.1719], ["Ga", 0.8333, 1.0, 0.1719], ["Ga", 0.6667, 0.1667, 0.1719], ["Ga", 0.8333, 0.5, 0.1719], ["Ga", 0.0, 0.8333, 0.1719], ["Ga", 1.0, 0.3333, 0.1719], ["N", 0.0, 0.5, 0.186], ["N", 0.1667, 0.8333, 0.186], ["N", 0.0, 0.0, 0.186], ["N", 0.1667, 0.3333, 0.186], ["N", 0.3333, 0.6667, 0.186], ["N", 0.3333, 0.1667, 0.186], ["N", 0.5, 0.5, 0.186], ["N", 0.6667, 0.8333, 0.186], ["N", 0.5, 0.0, 0.186], ["N", 0.6667, 0.3333, 0.186], ["N", 0.8333, 0.6667, 0.186], ["N", 0.8333, 0.1667, 0.186], ["Ga", 0.0, 0.5, 0.2292], ["Ga", 0.1667, 0.8333, 0.2292], ["Ga", 0.0, 0.0, 0.2292], ["Ga", 0.1667, 0.3333, 0.2292], ["Ga", 0.3333, 0.6667, 0.2292], ["Ga", 0.3333, 0.1667, 0.2292], ["Ga", 0.5, 0.5, 0.2292], ["Ga", 0.6667, 0.8333, 0.2292], ["Ga", 0.5, 0.0, 0.2292], ["Ga", 0.6667, 0.3333, 0.2292], ["Ga", 0.8333, 0.6667, 0.2292], ["Ga", 0.8333, 0.1667, 0.2292], ["N", 0.1667, 0.6667, 0.2433], ["N", 0.3333, 1.0, 0.2433], ["N", 0.1667, 0.1667, 0.2433], ["N", 0.3333, 0.5, 0.2433], ["N", 0.5, 0.8333, 0.2433], ["N", 0.5, 0.3333, 0.2433], ["N", 0.6667, 0.6667, 0.2433], ["N", 0.8333, 1.0, 0.2433], ["N", 0.6667, 0.1667, 0.2433], ["N", 0.8333, 0.5, 0.2433], ["N", 0.0, 0.8333, 0.2433], ["N", 1.0, 0.3333, 0.2433], ["H", 0.3333, 1.0, 0.2658], ["H", 0.1667, 0.1667, 0.2658], ["H", 0.3333, 0.5, 0.2658], ["H", 0.5, 0.8333, 0.2658], ["H", 0.6667, 0.6667, 0.2658], ["H", 0.6667, 0.1667, 0.2658], ["H", 0.8333, 0.5, 0.2658], ["H", 0.0, 0.8333, 0.2658], ["H", 1.0, 0.3333, 0.2658], ["O", 0.4246, 0.4179, 0.9106], ["Ta", 0.6491, 0.9952, 0.6814], ["O", 0.9209, 0.7043, 0.7585], ["O", 0.6405, 0.6498, 0.9048], ["La", 0.4974, 0.2843, 0.6964], ["O", 0.5515, 0.9384, 0.7596], ["La", 0.8394, 0.4599, 0.7578], ["Ta", 0.1363, 0.8812, 0.8863], ["O", 0.8013, 0.0597, 0.8451], ["O", 0.1049, 0.71, 0.9051], ["O", 0.5452, 0.675, 0.7658], ["Ta", 0.2973, 0.4523, 0.6852], ["O", 0.389, 0.6494, 0.9007], ["O", 0.1611, 0.2725, 0.9364], ["O", 0.5079, 0.0287, 0.9576], ["O", 0.2919, 0.6872, 0.7666], ["Ta", 0.9518, 0.6912, 0.9373], ["La", 0.194, 0.8638, 0.7459], ["La", 0.8169, 0.8143, 0.6997], ["Ta", 0.4587, 0.7424, 0.7425], ["O", 0.7083, 0.1181, 0.7146], ["O", 0.3308, 0.6227, 0.957], ["O", 0.7978, 0.5204, 0.912], ["O", 0.983, 0.1337, 0.7037], ["Ta", 0.6222, 0.4668, 0.8974], ["O", 0.4939, 0.1951, 0.834], ["Ta", 0.1904, 0.637, 0.8045], ["Ta", 0.5011, 0.636, 0.9359], ["O", 0.884, 0.0469, 0.8989], ["O", 0.6976, 0.8718, 0.6593], ["La", 0.1427, 0.5301, 0.9196], ["O", 0.9661, 0.3042, 0.9118], ["O", 0.2831, 0.29, 0.7059], ["Ta", 0.6689, 0.3149, 0.8242], ["La", 0.517, 0.5273, 0.8057], ["O", 0.9221, 0.2811, 0.7487], ["O", 0.6794, 0.3771, 0.6587], ["O", 0.8357, 0.9186, 0.7504], ["O", 0.021, 0.8493, 0.8545], ["O", 0.8127, 0.1486, 0.9582], ["O", 0.9972, 0.9873, 0.6575], ["O", 0.1588, 0.2961, 0.6583], ["O", 0.0432, 0.3257, 0.8569], ["O", 0.2096, 0.0704, 0.905], ["Ta", 0.3075, 0.2341, 0.9262], ["O", 0.8113, 0.6642, 0.9634], ["O", 0.1281, 0.1274, 0.845], ["O", 0.7935, 0.3145, 0.8529], ["O", 0.6066, 0.2978, 0.7423], ["O", 0.3432, 0.184, 0.962], ["Ta", 0.1324, 0.1105, 0.6848], ["O", 0.8065, 0.8279, 0.8118], ["O", 0.4212, 0.0556, 0.7187], ["O", 0.9804, 0.0281, 0.9607], ["O", 0.1075, 0.8207, 0.9603], ["O", 0.185, 0.8019, 0.7998], ["O", 0.3281, 0.3044, 0.807], ["O", 0.2999, 0.1417, 0.6612], ["Ta", 0.8659, 0.2091, 0.8721], ["O", 0.7276, 0.5606, 0.7084], ["Ta", 0.367, 0.6119, 0.8583], ["O", 0.3891, 0.5737, 0.7165], ["O", 0.5222, 0.2607, 0.9139], ["O", 0.2959, 0.9427, 0.8656], ["O", 0.0348, 0.2339, 0.7993], ["O", 0.1075, 0.4408, 0.6995], ["Ta", 0.9247, 0.2693, 0.7089], ["O", 0.3835, 0.0545, 0.7755], ["O", 0.5089, 0.9983, 0.6602], ["O", 0.6201, 0.7931, 0.9574], ["O", 0.2999, 0.7601, 0.7125], ["O", 0.1952, 0.8047, 0.658], ["Ta", 0.6232, 0.1839, 0.9347], ["O", 0.704, 0.3276, 0.9619], ["O", 0.2872, 0.6042, 0.659], ["O", 0.5496, 0.703, 0.845], ["O", 0.0972, 0.9667, 0.7106], ["O", 0.015, 0.6539, 0.706], ["O", 0.6948, 0.4633, 0.7991], ["O", 0.4547, 0.4773, 0.6618], ["Ta", 0.1673, 0.6617, 0.6833], ["O", 0.8125, 0.1581, 0.6626], ["O", 0.8467, 0.6835, 0.6582], ["O", 0.8356, 0.3836, 0.7054], ["La", 0.2588, 0.037, 0.8211], ["O", 0.9476, 0.8204, 0.9109], ["O", 0.2327, 0.6658, 0.8479], ["Ta", 0.5347, 0.1048, 0.7519], ["La", 0.8196, 0.0888, 0.7888], ["O", 0.702, 0.1499, 0.902], ["O", 0.6361, 0.4589, 0.8575], ["Ta", 0.8357, 0.5278, 0.681], ["O", 0.0913, 0.977, 0.7798], ["O", 0.3168, 0.4268, 0.8605], ["O", 0.6928, 0.215, 0.7913], ["O", 0.5962, 0.8413, 0.7095], ["O", 0.9916, 0.5257, 0.6567], ["O", 0.2979, 0.5347, 0.8134], ["O", 0.0024, 0.5407, 0.9565], ["La", 0.811, 0.8513, 0.8646], ["Ta", 0.9522, 0.1421, 0.9341], ["O", 0.4958, 0.503, 0.9619], ["Ta", 0.9069, 0.8457, 0.7775], ["Ta", 0.1737, 0.294, 0.8282], ["O", 0.0114, 0.5076, 0.7958]]}, "structure_after_r2scan": {"lattice_angstrom": [[9.567, 5.524, 0.0], [-9.567, 5.524, 0.0], [0.0, 0.0, 45.327]], "sites_fractional": [["Ga", 0.0023, 0.5049, 0.617], ["Ga", 0.1709, 0.833, 0.6188], ["Ga", 0.0008, 0.0005, 0.618], ["Ga", 0.1666, 0.3302, 0.6188], ["Ga", 0.3317, 0.6622, 0.6185], ["Ga", 0.3304, 0.165, 0.6206], ["Ga", 0.4973, 0.4995, 0.6211], ["Ga", 0.6726, 0.8389, 0.6199], ["Ga", 0.5007, 0.0017, 0.6197], ["Ga", 0.6702, 0.3404, 0.619], ["Ga", 0.8374, 0.6733, 0.618], ["Ga", 0.836, 0.1699, 0.6207], ["N", 0.1705, 0.6679, 0.6034], ["N", 0.3363, 0.0026, 0.6055], ["N", 0.1677, 0.1656, 0.6042], ["N", 0.3333, 0.4977, 0.6046], ["N", 0.5009, 0.833, 0.6064], ["N", 0.4987, 0.3335, 0.6064], ["N", 0.6653, 0.6678, 0.6064], ["N", 0.836, 0.0046, 0.6046], ["N", 0.6687, 0.1708, 0.606], ["N", 0.8345, 0.5047, 0.6038], ["N", 0.0056, 0.8361, 0.6045], ["N", 0.0008, 0.335, 0.6057], ["Ga", 0.1675, 0.6671, 0.5612], ["Ga", 0.3339, 0.0008, 0.5622], ["Ga", 0.1672, 0.1666, 0.5617], ["Ga", 0.3334, 0.4995, 0.5619], ["Ga", 0.5, 0.8332, 0.5625], ["Ga", 0.4993, 0.3333, 0.5627], ["Ga", 0.6657, 0.6665, 0.5625], ["Ga", 0.8338, 0.001, 0.5618], ["Ga", 0.6672, 0.1674, 0.5624], ["Ga", 0.8332, 0.5005, 0.5613], ["Ga", 0.0012, 0.8338, 0.5616], ["Ga", 0.9999, 0.3329, 0.5621], ["N", 0.0, 0.5, 0.5476], ["N", 0.1667, 0.8333, 0.5476], ["N", 0.0, 0.0, 0.5476], ["N", 0.1667, 0.3333, 0.5476], ["N", 0.3333, 0.6667, 0.5476], ["N", 0.3333, 0.1667, 0.5476], ["N", 0.5, 0.5, 0.5476], ["N", 0.6667, 0.8333, 0.5476], ["N", 0.5, 0.0, 0.5476], ["N", 0.6667, 0.3333, 0.5476], ["N", 0.8333, 0.6667, 0.5476], ["N", 0.8333, 0.1667, 0.5476], ["Ga", 0.0, 0.5, 0.5044], ["Ga", 0.1667, 0.8333, 0.5044], ["Ga", 0.0, 0.0, 0.5044], ["Ga", 0.1667, 0.3333, 0.5044], ["Ga", 0.3333, 0.6667, 0.5044], ["Ga", 0.3333, 0.1667, 0.5044], ["Ga", 0.5, 0.5, 0.5044], ["Ga", 0.6667, 0.8333, 0.5044], ["Ga", 0.5, 0.0, 0.5044], ["Ga", 0.6667, 0.3333, 0.5044], ["Ga", 0.8333, 0.6667, 0.5044], ["Ga", 0.8333, 0.1667, 0.5044], ["N", 0.1667, 0.6667, 0.4903], ["N", 0.3333, 1.0, 0.4903], ["N", 0.1667, 0.1667, 0.4903], ["N", 0.3333, 0.5, 0.4903], ["N", 0.5, 0.8333, 0.4903], ["N", 0.5, 0.3333, 0.4903], ["N", 0.6667, 0.6667, 0.4903], ["N", 0.8333, 1.0, 0.4903], ["N", 0.6667, 0.1667, 0.4903], ["N", 0.8333, 0.5, 0.4903], ["N", 0.0, 0.8333, 0.4903], ["N", 1.0, 0.3333, 0.4903], ["Ga", 0.1667, 0.6667, 0.4471], ["Ga", 0.3333, 1.0, 0.4471], ["Ga", 0.1667, 0.1667, 0.4471], ["Ga", 0.3333, 0.5, 0.4471], ["Ga", 0.5, 0.8333, 0.4471], ["Ga", 0.5, 0.3333, 0.4471], ["Ga", 0.6667, 0.6667, 0.4471], ["Ga", 0.8333, 1.0, 0.4471], ["Ga", 0.6667, 0.1667, 0.4471], ["Ga", 0.8333, 0.5, 0.4471], ["Ga", 0.0, 0.8333, 0.4471], ["Ga", 1.0, 0.3333, 0.4471], ["N", 0.0, 0.5, 0.433], ["N", 0.1667, 0.8333, 0.433], ["N", 0.0, 0.0, 0.433], ["N", 0.1667, 0.3333, 0.433], ["N", 0.3333, 0.6667, 0.433], ["N", 0.3333, 0.1667, 0.433], ["N", 0.5, 0.5, 0.433], ["N", 0.6667, 0.8333, 0.433], ["N", 0.5, 0.0, 0.433], ["N", 0.6667, 0.3333, 0.433], ["N", 0.8333, 0.6667, 0.433], ["N", 0.8333, 0.1667, 0.433], ["Ga", 0.0, 0.5, 0.3898], ["Ga", 0.1667, 0.8333, 0.3898], ["Ga", 0.0, 0.0, 0.3898], ["Ga", 0.1667, 0.3333, 0.3898], ["Ga", 0.3333, 0.6667, 0.3898], ["Ga", 0.3333, 0.1667, 0.3898], ["Ga", 0.5, 0.5, 0.3898], ["Ga", 0.6667, 0.8333, 0.3898], ["Ga", 0.5, 0.0, 0.3898], ["Ga", 0.6667, 0.3333, 0.3898], ["Ga", 0.8333, 0.6667, 0.3898], ["Ga", 0.8333, 0.1667, 0.3898], ["N", 0.1667, 0.6667, 0.3757], ["N", 0.3333, 1.0, 0.3757], ["N", 0.1667, 0.1667, 0.3757], ["N", 0.3333, 0.5, 0.3757], ["N", 0.5, 0.8333, 0.3757], ["N", 0.5, 0.3333, 0.3757], ["N", 0.6667, 0.6667, 0.3757], ["N", 0.8333, 1.0, 0.3757], ["N", 0.6667, 0.1667, 0.3757], ["N", 0.8333, 0.5, 0.3757], ["N", 0.0, 0.8333, 0.3757], ["N", 1.0, 0.3333, 0.3757], ["H", 0.3333, 1.0, 0.3532], ["H", 0.1667, 0.1667, 0.3532], ["H", 0.3333, 0.5, 0.3532], ["H", 0.5, 0.8333, 0.3532], ["H", 0.6667, 0.6667, 0.3532], ["H", 0.6667, 0.1667, 0.3532], ["H", 0.8333, 0.5, 0.3532], ["H", 0.0, 0.8333, 0.3532], ["H", 1.0, 0.3333, 0.3532], ["Ga", 0.9972, 0.5051, 0.9958], ["Ga", 0.1589, 0.8314, 0.9987], ["Ga", 0.9971, 0.9961, 0.001], ["Ga", 0.1688, 0.3281, 0.9984], ["Ga", 0.3304, 0.6608, 0.9977], ["Ga", 0.3361, 0.1647, 0.0029], ["Ga", 0.4999, 0.4974, 0.0016], ["Ga", 0.6618, 0.8277, 0.9985], ["Ga", 0.4996, 0.0005, 0.9973], ["Ga", 0.6703, 0.3336, 0.0016], ["Ga", 0.8282, 0.6655, 0.0038], ["Ga", 0.8302, 0.1625, 0.0002], ["N", 0.1666, 0.6661, 0.0122], ["N", 0.3314, 0.9942, 0.0132], ["N", 0.167, 0.1647, 0.0145], ["N", 0.3292, 0.4951, 0.0138], ["N", 0.4957, 0.8315, 0.0119], ["N", 0.504, 0.3338, 0.0153], ["N", 0.6606, 0.6657, 0.0156], ["N", 0.8271, 0.9945, 0.014], ["N", 0.6653, 0.1629, 0.0142], ["N", 0.8355, 0.4997, 0.0149], ["N", 0.997, 0.8331, 0.0158], ["N", 0.002, 0.3351, 0.0107], ["Ga", 0.1666, 0.6665, 0.0559], ["Ga", 0.3332, 0.9979, 0.0568], ["Ga", 0.1664, 0.1669, 0.0575], ["Ga", 0.3323, 0.4994, 0.057], ["Ga", 0.4993, 0.8332, 0.056], ["Ga", 0.5014, 0.3342, 0.058], ["Ga", 0.6656, 0.6672, 0.0579], ["Ga", 0.8317, 0.9986, 0.057], ["Ga", 0.6659, 0.1654, 0.0571], ["Ga", 0.8345, 0.4997, 0.0575], ["Ga", 0.0004, 0.8339, 0.058], ["Ga", 0.0008, 0.3347, 0.0559], ["N", 0.0, 0.5, 0.0714], ["N", 0.1667, 0.8333, 0.0714], ["N", 0.0, 0.0, 0.0714], ["N", 0.1667, 0.3333, 0.0714], ["N", 0.3333, 0.6667, 0.0714], ["N", 0.3333, 0.1667, 0.0714], ["N", 0.5, 0.5, 0.0714], ["N", 0.6667, 0.8333, 0.0714], ["N", 0.5, 0.0, 0.0714], ["N", 0.6667, 0.3333, 0.0714], ["N", 0.8333, 0.6667, 0.0714], ["N", 0.8333, 0.1667, 0.0714], ["Ga", 0.0, 0.5, 0.1146], ["Ga", 0.1667, 0.8333, 0.1146], ["Ga", 0.0, 0.0, 0.1146], ["Ga", 0.1667, 0.3333, 0.1146], ["Ga", 0.3333, 0.6667, 0.1146], ["Ga", 0.3333, 0.1667, 0.1146], ["Ga", 0.5, 0.5, 0.1146], ["Ga", 0.6667, 0.8333, 0.1146], ["Ga", 0.5, 0.0, 0.1146], ["Ga", 0.6667, 0.3333, 0.1146], ["Ga", 0.8333, 0.6667, 0.1146], ["Ga", 0.8333, 0.1667, 0.1146], ["N", 0.1667, 0.6667, 0.1287], ["N", 0.3333, 1.0, 0.1287], ["N", 0.1667, 0.1667, 0.1287], ["N", 0.3333, 0.5, 0.1287], ["N", 0.5, 0.8333, 0.1287], ["N", 0.5, 0.3333, 0.1287], ["N", 0.6667, 0.6667, 0.1287], ["N", 0.8333, 1.0, 0.1287], ["N", 0.6667, 0.1667, 0.1287], ["N", 0.8333, 0.5, 0.1287], ["N", 0.0, 0.8333, 0.1287], ["N", 1.0, 0.3333, 0.1287], ["Ga", 0.1667, 0.6667, 0.1719], ["Ga", 0.3333, 1.0, 0.1719], ["Ga", 0.1667, 0.1667, 0.1719], ["Ga", 0.3333, 0.5, 0.1719], ["Ga", 0.5, 0.8333, 0.1719], ["Ga", 0.5, 0.3333, 0.1719], ["Ga", 0.6667, 0.6667, 0.1719], ["Ga", 0.8333, 1.0, 0.1719], ["Ga", 0.6667, 0.1667, 0.1719], ["Ga", 0.8333, 0.5, 0.1719], ["Ga", 0.0, 0.8333, 0.1719], ["Ga", 1.0, 0.3333, 0.1719], ["N", 0.0, 0.5, 0.186], ["N", 0.1667, 0.8333, 0.186], ["N", 0.0, 0.0, 0.186], ["N", 0.1667, 0.3333, 0.186], ["N", 0.3333, 0.6667, 0.186], ["N", 0.3333, 0.1667, 0.186], ["N", 0.5, 0.5, 0.186], ["N", 0.6667, 0.8333, 0.186], ["N", 0.5, 0.0, 0.186], ["N", 0.6667, 0.3333, 0.186], ["N", 0.8333, 0.6667, 0.186], ["N", 0.8333, 0.1667, 0.186], ["Ga", 0.0, 0.5, 0.2292], ["Ga", 0.1667, 0.8333, 0.2292], ["Ga", 0.0, 0.0, 0.2292], ["Ga", 0.1667, 0.3333, 0.2292], ["Ga", 0.3333, 0.6667, 0.2292], ["Ga", 0.3333, 0.1667, 0.2292], ["Ga", 0.5, 0.5, 0.2292], ["Ga", 0.6667, 0.8333, 0.2292], ["Ga", 0.5, 0.0, 0.2292], ["Ga", 0.6667, 0.3333, 0.2292], ["Ga", 0.8333, 0.6667, 0.2292], ["Ga", 0.8333, 0.1667, 0.2292], ["N", 0.1667, 0.6667, 0.2433], ["N", 0.3333, 1.0, 0.2433], ["N", 0.1667, 0.1667, 0.2433], ["N", 0.3333, 0.5, 0.2433], ["N", 0.5, 0.8333, 0.2433], ["N", 0.5, 0.3333, 0.2433], ["N", 0.6667, 0.6667, 0.2433], ["N", 0.8333, 1.0, 0.2433], ["N", 0.6667, 0.1667, 0.2433], ["N", 0.8333, 0.5, 0.2433], ["N", 0.0, 0.8333, 0.2433], ["N", 1.0, 0.3333, 0.2433], ["H", 0.3333, 1.0, 0.2658], ["H", 0.1667, 0.1667, 0.2658], ["H", 0.3333, 0.5, 0.2658], ["H", 0.5, 0.8333, 0.2658], ["H", 0.6667, 0.6667, 0.2658], ["H", 0.6667, 0.1667, 0.2658], ["H", 0.8333, 0.5, 0.2658], ["H", 0.0, 0.8333, 0.2658], ["H", 1.0, 0.3333, 0.2658], ["O", 0.4142, 0.4308, 0.9104], ["Ta", 0.6638, 0.0068, 0.6819], ["O", 0.948, 0.7384, 0.7574], ["O", 0.6367, 0.6568, 0.9041], ["La", 0.5103, 0.2962, 0.6976], ["O", 0.5586, 0.9543, 0.7596], ["La", 0.8532, 0.485, 0.757], ["Ta", 0.142, 0.9194, 0.8932], ["O", 0.8512, 0.0932, 0.846], ["O", 0.1048, 0.7332, 0.9053], ["O", 0.5566, 0.6914, 0.7665], ["Ta", 0.31, 0.4672, 0.6858], ["O", 0.3953, 0.6692, 0.9011], ["O", 0.1785, 0.2939, 0.9555], ["O", 0.5202, 0.033, 0.9561], ["O", 0.3032, 0.7097, 0.7666], ["Ta", 0.9466, 0.6951, 0.9376], ["La", 0.214, 0.8877, 0.7463], ["La", 0.8354, 0.8304, 0.7026], ["Ta", 0.4735, 0.7614, 0.7431], ["O", 0.73, 0.133, 0.7149], ["O", 0.3304, 0.6271, 0.9568], ["O", 0.7915, 0.5279, 0.912], ["O", 0.9952, 0.1482, 0.7045], ["Ta", 0.618, 0.4752, 0.8964], ["O", 0.5218, 0.1972, 0.8352], ["Ta", 0.2051, 0.6635, 0.8046], ["Ta", 0.4949, 0.6354, 0.9354], ["O", 0.8838, 0.059, 0.9012], ["O", 0.7072, 0.8802, 0.66], ["La", 0.1511, 0.5567, 0.9177], ["O", 0.0124, 0.3157, 0.9147], ["O", 0.2967, 0.3046, 0.7063], ["Ta", 0.6912, 0.3314, 0.8252], ["La", 0.553, 0.5639, 0.8087], ["O", 0.9458, 0.3099, 0.7489], ["O", 0.6889, 0.3895, 0.6591], ["O", 0.847, 0.9373, 0.757], ["O", 0.0477, 0.8944, 0.8587], ["O", 0.8313, 0.152, 0.959], ["O", 0.0092, 0.0001, 0.6584], ["O", 0.1693, 0.3064, 0.6589], ["O", 0.0815, 0.3661, 0.8614], ["O", 0.1881, 0.1104, 0.9134], ["Ta", 0.3196, 0.2657, 0.9341], ["O", 0.8069, 0.6612, 0.9643], ["O", 0.1729, 0.1718, 0.85], ["O", 0.8234, 0.3307, 0.852], ["O", 0.6219, 0.3159, 0.7429], ["O", 0.3723, 0.1852, 0.9632], ["Ta", 0.1458, 0.127, 0.6852], ["O", 0.8045, 0.7866, 0.8158], ["O", 0.4365, 0.0735, 0.7211], ["O", 0.9871, 0.0201, 0.9616], ["O", 0.1066, 0.8271, 0.9601], ["O", 0.1997, 0.8289, 0.8005], ["O", 0.362, 0.336, 0.8088], ["O", 0.3106, 0.1524, 0.6617], ["Ta", 0.9011, 0.2357, 0.8741], ["O", 0.7472, 0.5776, 0.7101], ["Ta", 0.3933, 0.6567, 0.8573], ["O", 0.4014, 0.5927, 0.7162], ["O", 0.5151, 0.2764, 0.914], ["O", 0.3144, 0.9957, 0.8776], ["O", 0.0819, 0.2862, 0.8022], ["O", 0.1217, 0.4571, 0.699], ["Ta", 0.9369, 0.2846, 0.7092], ["O", 0.3971, 0.0777, 0.7778], ["O", 0.521, 0.0068, 0.6608], ["O", 0.6193, 0.7843, 0.9582], ["O", 0.3149, 0.7803, 0.7122], ["O", 0.205, 0.8159, 0.6578], ["Ta", 0.6172, 0.1955, 0.9333], ["O", 0.7027, 0.3296, 0.9616], ["O", 0.2983, 0.6167, 0.659], ["O", 0.5766, 0.7663, 0.8465], ["O", 0.1105, 0.9851, 0.7122], ["O", 0.0271, 0.6663, 0.7058], ["O", 0.7099, 0.4758, 0.7991], ["O", 0.4645, 0.4889, 0.6619], ["Ta", 0.1814, 0.6762, 0.6838], ["O", 0.8228, 0.166, 0.662], ["O", 0.8533, 0.6951, 0.6586], ["O", 0.8464, 0.396, 0.7052], ["La", 0.278, 0.0557, 0.8259], ["O", 0.94, 0.8307, 0.9132], ["O", 0.2535, 0.7056, 0.8482], ["Ta", 0.5495, 0.1248, 0.7551], ["La", 0.8734, 0.1414, 0.7885], ["O", 0.7336, 0.199, 0.9038], ["O", 0.6472, 0.4657, 0.857], ["Ta", 0.8484, 0.542, 0.681], ["O", 0.091, 0.0027, 0.7893], ["O", 0.3784, 0.4805, 0.8578], ["O", 0.7133, 0.2333, 0.7909], ["O", 0.6187, 0.8573, 0.7114], ["O", 0.0008, 0.5385, 0.6567], ["O", 0.3268, 0.5784, 0.8147], ["O", 0.0022, 0.5488, 0.9557], ["La", 0.8193, 0.8687, 0.8665], ["Ta", 0.9687, 0.145, 0.9368], ["O", 0.4811, 0.4877, 0.9609], ["Ta", 0.9185, 0.8563, 0.782], ["Ta", 0.2182, 0.3334, 0.8312], ["O", 0.0256, 0.5338, 0.7959]]}, "definitions": "The barrier for holes is the channel's valence edge less the insulator's, and that for electrons is the insulator's conduction edge less the channel's. By our own rule, the glass's valence edge passes over one filled level for every 20 anions, which in oxides usually puts it 0.2 to 0.7 eV under the highest, and with nitrogen can put it further. Its conduction edge passes over up to as many empty levels that are spread over fewer than ten atoms.", "run_times": ["r²SCAN and HSE06 on the channel's crystal (4 atoms): 11 s on 16 vCPUs (Intel Xeon).", "melt, quench and vibrations of the glass with PET-MAD, 6 runs (96 atoms): 793 to 2,011 s each on 4 vCPUs (AMD EPYC, Intel Xeon).", "r²SCAN relaxation of the glass in the DFT code, 6 runs (96 atoms): 142 to 574 s each on 16 vCPUs (AMD EPYC, Intel Xeon).", "levels of the glass in the DFT code, once with HSE06 and twice with dielectric-dependent PBE0, 6 runs (96 atoms): 222 to 411 s each on 16 vCPUs (AMD EPYC, Intel Xeon).", "melt and quench of the insulator on the channel with PET-MAD, 10 runs (273 atoms): 825 to 3,302 s each on 16 vCPUs (AMD EPYC, Intel Xeon).", "r²SCAN relaxation of the stack in the DFT code, 10 runs (363 atoms): 360 to 1,024 s each on 16 vCPUs (AMD EPYC, Intel Xeon)."]}